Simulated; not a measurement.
{"formula": "OsS2", "space_group": "Pa-3", "property": "relaxed structure and ground state", "method": {"name": "r²SCAN+rVV10", "program": "dft", "spin_orbit_shift_from": {"band gap": "r²SCAN+rVV10+SOC", "formation energy": "r²SCAN+rVV10+SOC"}, "in_general": "The crystal is relaxed with density functional theory in a plane-wave PAW code, using r²SCAN+rVV10, with spin. That is r²SCAN, a meta-GGA functional, with the nonlocal rVV10 term for dispersion forces. DFT starts from a learned potential's guess (PET-MAD or PET-OMat) where that lies near the starting structure, and from the starting structure too where the guess goes far. A few collinear magnetic orders are tried wherever a moment survives, and the relaxation keeps the starting symmetry unless such an order lowers it. All this is at 0 K, for perfectly ordered crystals, without zero-point energy, spin–orbit coupling or a Hubbard U."}, "structure": {"cell": {"a": 5.625}, "sites": [["Os", "4a", 0, 0, 0], ["S", "8c", 0.3849, 0.3849, 0.3849]], "relaxed_in": "r²SCAN+rVV10", "starting_structure": "a measured one from the Crystallography Open Database", "before_relaxation": {"space_group": "Pa-3", "cell": {"a": 5.619}, "sites": [["Os", "4a", 0, 0, 0], ["S", "8c", 0.3862, 0.3862, 0.3862]]}}, "values": {"volume_Å3_per_atom": 14.83, "density_g_per_cm3": 9.49, "formation_energy_eV_per_atom": -0.528, "cohesive_energy_eV_per_atom": 5.44, "band_gap_eV": 0.12, "least_direct_gap_eV": 0.42, "formation_energy_with_spin_orbit_eV_per_atom": -0.512, "band_gap_with_spin_orbit_eV": 0.05, "magnetic_order": "none"}, "measured": ["Measured at an unlisted temperature: a = 5.619 Å (Stingl et al., Zeitschrift für Kristallographie, 1992; COD 9008419). The relaxed volume is 0.3% larger. In the measured cell, the relaxed fractional coordinates put every atom within 0.02 Å of its measured place."], "notes_on_the_results": {"notes": ["Relaxed OsS₂: space group Pa-3, 12 atoms in the primitive cell, 14.83 Å³ per atom, 9.49 g/cm³", "Neighbours: Os has 6 S at 2.35 Å [OsS₆ octahedron, angles 86 to 94°]. S has 1 S at 2.24 Å and 3 Os at 2.35 Å. The shortest Os–Os distance is 3.98 Å.", "Formation energy: −0.528 eV per atom, from hcp Os (space group P6_3/mmc) and orthorhombic S₈ (space group Fddd).", "Cohesive energy: 5.44 eV per atom, from free atoms. The elements' own are Os 8.60, S 3.08. The calculated values leave out spin–orbit coupling, which lowers the cohesive energy of this crystal by 0.14 eV per atom, to 5.30. That estimate combines the change in its formation energy with those in the elements' own cohesive energies.", "Magnetism: no moments survive from a start with parallel spins.", "Band gap (r²SCAN+rVV10): 0.12 eV, indirect, from a point near k = (0.45, 0, 0) to Γ. The least direct gap is 0.42 eV, at Γ. Here k is in the reciprocal axes of the conventional cell.", "Band gap in r²SCAN+rVV10, with spin–orbit coupling: 0.05 eV, against 0.12 eV without it. With it the least direct gap is 0.20 eV. The gaps alone don't show whether the coupling has inverted the bands.", "In r²SCAN+rVV10 the coupling raises the formation energy by 0.016 eV per atom, to −0.512."]}, "run_times": {"this_calculation": ["r²SCAN+rVV10 single point, 6 runs (12 atoms): from 5 s (5×5×5 k-mesh) to 18 s (54 k-points, spin-polarised) on 4 vCPUs (Intel Xeon), summing to 62 s.", "r²SCAN+rVV10 relaxation (12 atoms, 5×5×5 k-mesh, 4 steps): 32 s on 4 vCPUs (Intel Xeon).", "r²SCAN+rVV10 single point with band energies, 3 runs (12 atoms, 128 k-points): from 7 s (bands at 7 k-points) to 14 s (bands at 59 k-points) on 4 vCPUs (Intel Xeon), summing to 29 s.", "r²SCAN+rVV10+SOC single point with band energies, 3 runs (12 atoms, 5×5×5 k-mesh): from 27 s (bands at 9 k-points) to 2.1 min (with a search for the band edges over many further k-points) on 16 vCPUs (Intel Xeon), summing to 3.0 min.", "Together these used 56 vCPU-minutes."]}}